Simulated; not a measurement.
{"formula": "Zr4ON", "space_group": "I4_1md", "property": "electron–phonon coupling and superconductivity", "method": {"name": "An attempt at harmonic phonons and their coupling to the electrons by linear response in r²SCAN, without spin–orbit coupling", "program": "dft", "known_error": "In our tests, several metals that have been made had an imaginary phonon in PBEsol, and of the 48 that didn't, three had one in r²SCAN."}, "structure": {"cell": {"a": 7.646, "c": 6.593}, "sites": [["Zr", "8b", 0, 0.2067, 0], ["Zr", "8b", 0, 0.2073, 0.4922], ["O", "4a", 0, 0, 0.7466], ["N", "4a", 0, 0, 0.245]], "relaxed_in": "r²SCAN", "starting_structure": "a calculated one from the Alexandria database"}, "values": {"electron_phonon_coupling_lambda": null, "superconducting_temperature_K": null}, "ground_state": {"method": "r²SCAN", "program": "dft", "energy_above_hull_meV_per_atom": 20, "magnetic_order": "none"}, "notes_on_the_results": {"notes": ["No value is given. Its phonons are real at the calculated wavevectors but come out imaginary between them, as they do in a crystal that is nearly unstable, or on a mesh that is too coarse. One such is 2.2i meV, which may be a real instability or the interpolation's fault. There were 2 runs, in which the phonons' mesh, the k-points and the Fermi surface's mesh stood for supercells of the following widths. At 13, 38 and 89 Å, some phonons came out imaginary between the calculated wavevectors. At 19, 38 and 101 Å, the same happened. No larger mesh was tried, by our limits on a calculation's memory and time."]}, "run_times": {"this_property": ["r²SCAN single point, 2 runs (12 atoms): 7 s (45 k-points) and 25 s (8×8×8 k-mesh) on 4 vCPUs (AMD EPYC).", "r²SCAN relaxation (12 atoms, 192 k-points, 3 steps): 10 s on 16 vCPUs (AMD EPYC).", "r²SCAN DFPT electron–phonon coupling with its ground state, Boltzmann resistivity and Eliashberg equations, completed despite an imaginary phonon, 2 runs (12 atoms, 6×6×6 k-mesh): 16 min (2×2×2 q-mesh, 14×14×14 fine k- and q-mesh) and 21 min (3×3×3 q-mesh, 16×16×16 fine k- and q-mesh) on 60 vCPUs (Intel Xeon).", "Together these used 37 vCPU-hours."]}}